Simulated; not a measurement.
{"subject": "Diffusion of one Cu adatom on Mo(110)", "series": ["Adatoms on Mo(110), in which the adatom changes", "Cu adatoms on metals' bcc (110) faces, in which the substrate's metal changes"], "substrate": "The cell has Mo₆₄ and one adatom, in 10.89 × 10.89 Å at 109°, and is 22.2 Å high. It was cut from the bcc crystal (a = 3.143 Å in r²SCAN+rVV10), with close-packed rows along x, and its lowest 32 atoms are held. The clean slab was relaxed in each semilocal method, also from one random shake, which found nothing lower by over 0.02 eV. No other reconstruction was tried, whatever the real face does.", "method": {"r²SCAN+rVV10": "Plane-wave PAW in the DFT code, with a cutoff of 450 eV (the middle of a smooth one), 3 × 3 k-points centred on Γ, Gaussian smearing of 0.15 eV extrapolated to zero, and a dipole correction. Sites and saddles were run without spin, unless a test of each found a lower magnetic state. Each site and saddle is converged to 0.03 eV/Å on DFT's own forces, and each saddle's DFT curvature along its path is negative or nearly zero, unless a doubt says otherwise. Forces had an SCF tolerance of 1e-6 eV an atom, which is looser than the default. Each energy had the default, and the program's search for lower electronic states.", "PBEsol": "Converged in the same way at its own lattice constant (-0.4%), with a cutoff of 420 eV. Its points began at r²SCAN+rVV10's, and it had no search of its own for other sites or paths.", "RPBE": "Converged in the same way at its own lattice constant (+1.0%), with a cutoff of 420 eV. Its points began at r²SCAN+rVV10's, and it had no search of its own for other sites or paths.", "search": "The learned potential PET-MAD-S v1.6.0 and then PET-OMat-S v1.0.0, corrected to this case's 10 r²SCAN+rVV10 points, proposed the structures. From 6 unlike places it found 1 site and traced 2 paths between sites, and 2 exchanges with one surface atom, of which DFT followed the lowest if it came within about 0.6 eV of the hops. Every energy here is DFT's, but which sites a saddle joins, and the stability of each point in other directions, rest on that corrected potential. An exchange that DFT didn't follow can still end far below the adatom's lowest site.", "left_out": "The energies have no zero-point or thermal part, and no spin–orbit coupling. The cell is neutral, and the surface has no defects but those named."}, "known_errors": ["Against 87 measured barriers on flat faces, mostly of metals, r²SCAN+rVV10's median error is 26% (0.08 eV), more often too high than too low, which misses our mark of 20%. Between cases that share an adatom or a substrate and differ by over 0.1 eV, it has the right order in 169 of 186 pairs, with a mean error of 47% of the mean difference. The measurements have errors too, and those of different laboratories sometimes differ severalfold. On the 67 that all three have, the median errors are 25% in r²SCAN+rVV10, 26% in PBEsol and 19% in RPBE.", "Against 26 measured adsorption energies of metal atoms, nearly all on metals, r²SCAN+rVV10's median error is 26% (0.53 eV; always guessing the measured median gives 15%), and it binds too strongly in 21. That misses our mark of 10%.", "A harder search from other starts, begun on another potential, was made for 24 random cases of this sort. It changed none of 31 barriers by over 0.03 eV, and 2 more had a value in only one of the searches. Rearranged structures are only met by chance, and it met one over 0.1 eV below the usual search's lowest in 1 of those cases. In one its lowest site was 1.6 eV (20%) higher.", "In 15 random cases on flat metals, two more layers with a finer k-mesh and more vacuum changed barriers by a mean of 0.01 eV (2% of their mean size) and at most 0.03 eV, and adsorption energies by a mean of 0.04 eV (1% or less of their mean size) and at most 0.14 eV. In 1 case the larger cell gave no barrier. In one more the two cells' lowest sites were unlike structures, 2.8 eV apart.", "In 11 random cases on flat metals, a wider cell changed barriers by a mean of 0.01 eV (3% of their mean size) and at most 0.07 eV, and adsorption energies by a mean of 0.04 eV (1% of their mean size) and at most 0.11 eV. In one more the two cells' lowest sites were unlike structures, 1.1 eV apart."], "meanings": "An adsorption energy is from the clean slab and the free atom, and is negative where the atom binds. A barrier for hopping is the highest saddle on the lowest route that was found from the adatom's lowest site to a copy of it, less that site's energy. A structure counts as rearranged, and not as a site, if an atom of the slab has left its place, or if the adatom lies over 2 Å below where it would touch the slab from above (by covalent radii).", "energies_eV": {"barrier for hopping, in the easiest direction": {"r²SCAN+rVV10": 0.264, "PBEsol": 0.268, "RPBE": 0.207}, "adsorption energy": {"r²SCAN+rVV10": -3.744, "PBEsol": -3.727, "RPBE": -2.93}}, "agreement_between_methods": ["The barrier for hopping spans 0.061 eV among these 3 methods, or 25% of their mean size.", "The adsorption energy spans 0.814 eV among these 3 methods, or 23% of their mean size.", "They agree on the sign of each energy that more than one of them gives."], "rates_per_second": {"about": "At 25, 100, 250 and 400 °C, for crossing one copy of that saddle from the site that its barrier counts from, by transition-state theory with no tunnelling or recrossing. Every method takes r²SCAN+rVV10's prefactors, which treat the adatom alone, on a held slab, as a quantum harmonic oscillator. The prefactors haven't been checked against measurements, and an error of 0.1 eV in a barrier changes a rate 49-fold at 25 °C and 5.6-fold at 400 °C.", "hopping, in the easiest direction": {"prefactor": "1.1e12, 1.1e12, 1.1e12, 1.1e12 (from vibrations of 1.0, 3.4 and 5.3 THz at the site, and 3.1 and 5.5 THz across the saddle)", "r²SCAN+rVV10": "3.7e7, 2.9e8, 3.1e9, 1.1e10", "PBEsol": "3.1e7, 2.6e8, 2.8e9, 1.1e10", "RPBE": "3.4e8, 1.7e9, 1.1e10, 3.0e10", "fastest_over_slowest": "11, 6.7, 3.9, 2.9"}}, "routes_in_r²SCAN+rVV10": {"barrier for hopping, in the easiest direction": "Routes of this height span the whole plane. On the corrected potential one of them has 1 move, of 2.7 Å, and advances by (0.9, -2.6) Å."}, "sites_and_saddles_in_r²SCAN+rVV10": {"lowest site": {"place": "a long bridge (the lattice's own site)", "nearest_neighbours_A": "2 Mo at 2.50, 1 Mo at 2.88, 1 Mo at 2.89", "height_over_the_clean_slab's_outermost_atom_A": 1.89, "most_displaced_atom_of_the_slab": "Mo, by 0.05 Å", "adatom's_Bader_charge_e": -0.27, "adatom's_Hirshfeld_moment_muB": 0.0, "change_in_the_work_function_eV": -0.16, "atoms_around_the_adatom_A": "Cu 0.00 0.00 0.00; Mo 0.93 1.33 -1.90; Mo -0.94 -1.32 -1.90; Mo 1.80 -1.27 -1.85; Mo -1.81 1.28 -1.85; Mo 0.00 0.00 -4.02"}, "saddle of the hop": {"energy_over_the_lowest_site_eV": 0.264, "place": "a short bridge", "nearest_neighbours_A": "2 Mo at 2.48", "height_over_the_clean_slab's_outermost_atom_A": 2.01, "most_displaced_atom_of_the_slab": "Mo, by 0.07 Å", "adatom's_Bader_charge_e": -0.23, "adatom's_Hirshfeld_moment_muB": 0.0, "change_in_the_work_function_eV": -0.22, "adatom's_rough_share_of_the_motion_along_the_path": 0.98, "atoms_around_the_adatom_A": "Cu 0.00 0.00 0.00; Mo -1.42 0.01 -2.03; Mo 1.43 -0.01 -2.03; Mo -0.44 -2.54 -1.98; Mo 0.44 2.54 -1.98; Mo 2.27 -2.57 -1.99; Mo -2.27 2.57 -1.99"}}, "clean_surface": {"work_function_eV": {"r²SCAN+rVV10": 4.75, "PBEsol": 4.72, "RPBE": 4.43}, "top_layer's_d_band_centre_from_the_Fermi_level_eV": {"r²SCAN+rVV10": {"Mo": -0.22}}}, "free_atom": {"moment_muB": {"r²SCAN+rVV10": 1.0, "PBEsol": 1.0, "RPBE": 1.0}}, "run_times": ["r²SCAN+rVV10 relaxation of a bulk metal in the DFT code (1 atoms): 9 s on 8 vCPUs (AMD EPYC).", "r²SCAN+rVV10 relaxation of a clean slab (64 atoms): 388 s on 16 vCPUs (AMD EPYC).", "search for sites and paths on the learned potential PET-MAD-S v1.6.0 (65 atoms): 202 s on 8 vCPUs (AMD EPYC).", "r²SCAN+rVV10 single points that steer the search in the DFT code, 2 runs (65 atoms): 39 to 137 s each on 16 vCPUs (AMD EPYC).", "search for sites and paths on the learned potential PET-OMat-S v1.0.0, corrected to the DFT points so far, 3 runs (65 atoms): 70 to 124 s each on 8 vCPUs (AMD EPYC, Intel Xeon).", "r²SCAN+rVV10 points that settle a minimum, and its search for lower states, in the DFT code (65 atoms): 390 s on 16 vCPUs (AMD EPYC).", "r²SCAN+rVV10 points that settle a saddle, and its search for lower states, in the DFT code (65 atoms): 482 s on 16 vCPUs (AMD EPYC).", "r²SCAN+rVV10 single point of a clean slab, with the search for lower states, in the DFT code (64 atoms): 391 s on 16 vCPUs (AMD EPYC).", "r²SCAN+rVV10 states of a free atom in the DFT code (1 atoms): 31 s on 8 vCPUs (AMD EPYC).", "r²SCAN+rVV10 single points for the adatom's vibrations in the DFT code, 2 runs (65 atoms): 171 to 172 s each on 16 vCPUs (AMD EPYC).", "PBEsol relaxation of a bulk metal in the DFT code (1 atoms): 7 s on 8 vCPUs (AMD EPYC).", "PBEsol relaxation of a clean slab, 2 runs (64 atoms): 19 to 195 s each on 16 vCPUs (AMD EPYC).", "PBEsol single point of a clean slab, with the search for lower states, in the DFT code (64 atoms): 199 s on 16 vCPUs (AMD EPYC).", "PBEsol states of a free atom in the DFT code (1 atoms): 11 s on 8 vCPUs (AMD EPYC).", "PBEsol points that settle a minimum, and its search for lower states, in the DFT code (65 atoms): 178 s on 16 vCPUs (AMD EPYC).", "PBEsol points that settle a saddle, and its search for lower states, in the DFT code (65 atoms): 189 s on 16 vCPUs (AMD EPYC).", "RPBE relaxation of a bulk metal in the DFT code (1 atoms): 7 s on 8 vCPUs (AMD EPYC).", "RPBE relaxation of a clean slab, 2 runs (64 atoms): 21 to 323 s each on 16 vCPUs (AMD EPYC).", "RPBE single point of a clean slab, with the search for lower states, in the DFT code (64 atoms): 215 s on 16 vCPUs (AMD EPYC).", "RPBE states of a free atom in the DFT code (1 atoms): 11 s on 8 vCPUs (AMD EPYC).", "RPBE points that settle a minimum, and its search for lower states, in the DFT code (65 atoms): 249 s on 16 vCPUs (AMD EPYC).", "RPBE points that settle a saddle, and its search for lower states, in the DFT code (65 atoms): 237 s on 16 vCPUs (AMD EPYC)."]}